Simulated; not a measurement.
{"title": "Selective deposition: MoCl₅ [molybdenum pentachloride] on a layer of the inhibitor SiPh(OMe)₃ [trimethoxy(phenyl)silane] on bare Mo(110)", "layer": {"each_molecule_binds_by": "SiPh(OMe)₃ → SiC₉H₁₃O₃* + ½ H₂", "molecules_in_the_full_cell": 2, "molecules_per_nm2": 1.3, "note": "The layer is taken as given here, whether or not it would form and last at a process's temperature."}, "notation": "A star marks what is bound to the surface, and an inhibitor's group is written as its formula in square brackets.", "series": [{"series": "Selective deposition: MoCl₅ [molybdenum pentachloride] on a layer of SiPh(OMe)₃ [trimethoxy(phenyl)silane] on each surface", "what_changes": "the surface"}, {"series": "Selective deposition: each precursor on a layer of SiPh(OMe)₃ [trimethoxy(phenyl)silane] on bare Mo(110)", "what_changes": "the precursor"}, {"series": "Selective deposition: MoCl₅ [molybdenum pentachloride] on a layer of each inhibitor on bare Mo(110)", "what_changes": "the inhibitor"}], "method": {"slab": "The slab was cut from the bulk crystal, with 4 atomic layers. The lowest 2 are held at the bulk's places. Its pattern was then repeated in a wider cell. Learned potentials proposed the layer's packing. For this record DFT relaxed all but the 44 held atoms of the slab's 140 (Mo₈₈Si₂C₁₈H₂₆O₆), in a periodic cell of 12.96 by 13.34 Å at 117° (1.54 nm²) that is 25 Å high. Those atoms and that height are the full layer's.", "dft": "Plane-wave PAW DFT, with a cutoff of 540 eV (around which the plane waves fade out), a 2×2 mesh of k-points shifted from Γ by 0.5 and 0.5 of a step, Gaussian smearing of 0.2 eV and a dipole correction. Each gas is one molecule in a box, at the same cutoff. Structures were converged on r²SCAN+rVV10's own forces, to 0.05 eV/Å, or at worst 0.1, unless a doubt says otherwise, by our optimiser, in which a learned potential only chooses the next point. Each energy is then a single point with a search for lower electronic states, magnetic ones included. The values in optB88-vdW and rev-vdW-DF2 are such single points on r²SCAN+rVV10's structures, and not those methods' own minima or saddles.", "search": "The structures were proposed by the potential PET-MAD (PET-MAD-S 1.6, learned from r²SCAN without spin), with D3(BJ) added. For binding, the whole precursor was dropped on the layer from up to 32 starts, and the lowest were briefly annealed with the layer. A reaction's own start counts as bound too, unless the potential's way in to it has a hump that would hinder it. A lower start behind such a hump is noted, or listed as a reaction if it binds by over 1.8 eV. Each search's energies count from the lowest, in DFT, of a few forms of the layer alone, among them any lower one that it had itself made. These reactions were searched, unless a note says otherwise: the sort that is fastest on the clean face and up to two others, at the roomiest places that the layer leaves, and the likeliest of a few sorts of attack on the inhibitor. For each, the precursor was lowered into the layer from up to 32 starts, held with its bonds half made, and annealed. The lowest structures were climbed to saddles, or scanned along those bonds. Where the top was low, the precursor was also drawn back out by stages, to look for a higher point on its way in. DFT then converged the best path's top and its products, but didn't follow the path between them. A saddle has a negative curvature in DFT along the reacting bonds, and may have soft unstable motions besides. Where none was reached, the top is a structure that springs held, without the springs' energy, which can lie above or below the true saddle. Where the way in has a top too, the values are for the one whose free energy at 500 K is estimated to be higher, and each rate takes whichever is higher by its own method and temperature. A second learned potential also annealed some of the best structures, and its structure is used where DFT found that clearly lower. A lower pose or path, or another reaction altogether, may exist.", "warnings": "The optimiser's points go through the program's interface for dynamics, which can warn of a trajectory's energy whenever the search jumps to an unrelated structure. A real change of electronic state at a given structure shows against its single point, and is then listed as a doubt.", "states": "All of these are r²SCAN+rVV10's, unless a key names another method. An atom's number is its place in the cell, and a bonded neighbour is any atom within about 1.3 times the sum of the covalent radii, which at a saddle can be a mere contact. Energies count from the surface before the step, with any arriving gas far away. Atoms' moments are Hirshfeld's. The dipole is the whole cell's, and is positive where its positive end is on top. The room above a site is the mean distance to the inhibitors' nearest heavy atom from points 1.5, 3 and 4.5 Å above it, each counted up to 6 Å. Positions are those of the precursor and the atoms that hold it, with the vacuum along +z.", "rates": "Rates are by transition-state theory, from each named method's energies on r²SCAN+rVV10's structures, with a value for each temperature. The spread is the range of the methods' logarithms. rev-vdW-DF2 and optB88-vdW are close kin, so their agreement shows little. Gases are ideal, with their translation, rigid rotation, symmetry number and spin. Vibrations from the clean face are r²SCAN+rVV10's harmonic ones for the same sort of state without the inhibitor, so they leave out any entropy that crowding takes. Estimated vibrations come from a rule of ours, which turns a gas's rigid motions into soft vibrations and is fitted to calculated ones, so their prefactors are only typical ones. On 919 calculated states, most of them outside that fit, it misses the free energy's thermal part by 12% on average (about 13-fold in a rate at 280 °C), and by far more with bulky ligands, so it's shifted to match a like calculated state where there is one. Every site is taken to cover 0.2 nm², to match the calculated one, to ignore its neighbours and to trap each molecule that strikes it while it's empty. Desorption follows from that by detailed balance. “At once” marks a constant over kT/h, about 10¹³ s⁻¹, where this theory fails and no spread is given. A reaction's rate is how fast an unreacted site is converted for good, if that were its only reaction. A product can fall back until its by-product leaves, or until a further step uses it up, which is assumed to take a second. Only the time that a site spends unreacted is counted, so a rate can exceed that step's. A reaction with no barrier, whose product lies below the bound molecule, is taken straight from the gas, with no wait as that molecule, so its rate is an upper limit. The rate includes the wait for a molecule, so it can't exceed the collisions, and methods that all reach that limit may still differ on the barrier. Tunnelling, other conformers and a weakly bound molecule's free gliding are left out, so the spread isn't the whole error. These are single steps on an ideal face, and not rates of growth."}, "known_errors": ["This method's transition states missed our check against measurements: r²SCAN+rVV10 put 18 of 19, mostly of small molecules on silicon and metals, lower against the gas than experiments do, and was off by 0.38 eV on average (76% of their mean size, or 3.7 decades in a rate at 250 °C), and rev-vdW-DF2 by 0.30 eV (59%). A second check judged r²SCAN+rVV10's mean errors by pass marks that we fixed beforehand. Its measurements are mostly of small molecules, and its desorptions mostly of weakly bound ones, near 200 K. The 55 free-energy barriers to desorption from metals were 22% off, mostly too high, which passes, but is no better than guessing one value for all (rev-vdW-DF2 was 30% off, mostly too low, and misses). Without Au and Ag r²SCAN+rVV10's error is 32%, which would miss. The 31 on bare oxides and graphite were 18% off, which passes (rev-vdW-DF2 was 29% off, and misses). The 20 prefactors of desorption were 1.5 decades off, mostly too high, which only just passes, but is no better than guessing one value for all. The 16 free-energy barriers to a first reaction on metals were 26% off, mostly too low, which misses (rev-vdW-DF2 was 26% off, mostly too low, and misses). The 14 free-energy barriers to a layer's decomposition on metals were 51% off, mostly too high, which misses, and is no better than guessing one value for all (rev-vdW-DF2 was 50% off, and misses). The worst was four times too high, in a perfect layer that left its fragments no free site, and 3 more layers gave no value. The 10 chances that a precursor reacts at a collision were 4.2 decades off, too high in 8, which misses, and is no better than guessing one value for all (rev-vdW-DF2 was 4.0 decades off, too high in 8, and misses). About half of those references are our estimates from the dose that saturates a face, whereas the calculation is for its best site. The 12 chances that H₂ or CH₄ reacts at a collision with a metal were 1.6 decades off, too high in 12, which passes (rev-vdW-DF2 was 1.0 decades off, too high in 10, and passes). The 43 full layers' densities were 27% off, which misses. On metals the outcome was right for 42 of 43 molecules that react on heating, and 18 of 27 that leave whole, which misses. Another 5 of its slowest cases hadn't ended. No rate was checked for a precursor of Mo, Ru or Hf, on a native oxide, or for any precursor on a layer.", "The layer is one packing in a small periodic cell, on an ideal slab, and a missing molecule repeats in every cell. A real layer has a range of gaps, and boundaries and dirt, and can spread aside to make room. A co-reactant can also change it, as by hydrolysing a silane's remaining ligands. So these numbers don't say whether a real film grows. No barrier in a layer has been checked against a measurement.", "Forty cases on layers were searched again, from another seed and with twice the effort. In r²SCAN+rVV10, 76 bound states moved by 0.06 eV on average (5% of the binding), and three were lower by 0.2 to 0.9 eV. 126 reactions' tops moved by 0.15 eV (13% of their mean distance from the gas's level): 12 were lower by 0.2 to 1.3 eV, and 14 higher by 0.2 to 1.0. So the fastest rate at 250 °C moved over a hundredfold on 17 of 75 faces. Both searches share their potentials and their rules for sites, and can miss the same path.", "Outside the rates, energies are electronic ones, extrapolated to no smearing, with no zero-point, thermal or entropy terms and no spin–orbit coupling. They hold for this slab and coverage, and the slab's size wasn't varied for this case.", "These are calculated steps on ideal slabs, and no forecast of whether or where a film grows, even where the methods agree. A rule that we built on such steps called 22 of 50 published cases of selective deposition rightly (44%), where always saying “no selectivity” gets 25."], "on_the_full_layer": {"the_layer_alone": {"room_above_the_roomiest_site_Å": 3.5, "work_function_eV": 2.98, "dipole_e_Å": 1.59}, "binding": {"value": {"quantity": "adsorption energy of the whole precursor, which is negative where it binds", "eV": {"r²SCAN+rVV10": -4.23, "optB88-vdW": -3.61, "rev-vdW-DF2": -3.35}, "agreement": "The slab's 3 methods with dispersion agree on the sign, and span 0.88 eV, or 21% of r²SCAN+rVV10's value."}, "held_by": "bonding of its Cl to the face's Mo", "shortest_distances_Å": {"its Cl to the face's Mo": 2.47}, "height_of_its_Mo_above_the_undisturbed_layer's_highest_heavy_atom_Å": -1.3, "bader_charge_of_the_bound_molecule_e": -1.53}, "reactions": [{"sort": "scission of its Mo–Cl bond", "equation": "MoCl₅ → MoCl₄* + Cl*, where the product has changes beyond this equation (1 more Cl parted from the Mo)", "outcome": "No barrier to the change of bonds was calculated, since in the learned potential this path's top lay over 0.4 eV under the gas, and the precursor didn't stay whole at its start.", "doubts": ["Some of these results are doubtful; see the notes after them."], "values": [{"quantity": "reaction energy with all the products on the surface, from the layer and the gas apart", "eV": {"r²SCAN+rVV10": -6.38, "optB88-vdW": -5.89, "rev-vdW-DF2": -5.89}, "agreement": "The slab's 3 methods with dispersion agree on the sign, and span 0.49 eV, or 8% of r²SCAN+rVV10's value."}], "states": [{"state": "the products on the surface", "energy_eV": -6.38, "lengths_Å": {"Mo141–Cl142": 5.04, "Mo141–Mo74": 2.76, "Cl142–Mo80": 2.63}, "height_of_its_Mo_above_the_undisturbed_layer's_highest_heavy_atom_Å": -3.2, "bonded_neighbours_Å": {"Mo74": "C106 2.52, 11 Mo at 2.67 to 3.18", "Mo80": "C106 2.63, Cl142 2.63, 10 Mo at 2.65 to 3.13", "Mo141": "Cl146 2.39, Cl145 2.40, Cl144 2.44, Mo79 2.55, Mo85 2.57, Mo74 2.76, Mo88 3.04", "Cl142": "Mo81 2.49, Mo76 2.55, Mo80 2.63"}, "bader_charges_e": {"Mo74": 0.27, "Mo80": 0.24, "Mo141": 0.72, "Cl142": -0.65}, "moments_muB": {"cell": 0.5, "Mo74": -0.04, "Mo80": 0.01, "Mo141": 0.51, "Cl142": 0.0}, "work_function_eV": 3.68, "dipole_e_Å": 0.98}], "positions_Å": {"the products on the surface": "Mo71 -5.04 1.59 12.61; Mo74 0.81 5.33 12.70; Mo76 5.36 1.13 12.57; Mo78 -1.44 7.57 12.76; Mo79 -1.88 4.88 12.60; Mo80 3.11 3.24 12.61; Mo81 2.58 0.48 12.56; Mo84 -4.57 4.31 12.55; Mo85 0.39 2.70 12.69; Mo88 -2.26 2.24 12.79; Mo141 -0.64 4.01 14.65; Cl142 3.74 1.52 14.50; Cl143 -4.10 2.84 14.54; Cl144 -0.12 4.63 16.95; Cl145 -2.12 5.89 14.83; Cl146 0.72 2.11 15.15"}, "notes_on_the_results": {"doubts": ["Bonds that the equation doesn't show have changed in the products on the surface (Mo141–Cl143 parted), and its energy includes that."]}}, {"sort": "the reaction of a pose as DFT relaxed it", "equation": "MoCl₅ → its products* (Mo–Cl parted)", "outcome": "A pose that the learned potential had reached from the gas, with springs keeping the precursor whole, reacted as DFT relaxed it. No barrier before that pose was searched for.", "values": [{"quantity": "reaction energy with all the products on the surface, from the layer and the gas apart", "eV": {"r²SCAN+rVV10": -5.52, "optB88-vdW": -4.98, "rev-vdW-DF2": -4.86}, "agreement": "The slab's 3 methods with dispersion agree on the sign, and span 0.66 eV, or 12% of r²SCAN+rVV10's value."}], "states": [{"state": "the products on the surface", "energy_eV": -5.52, "height_of_its_Mo_above_the_undisturbed_layer's_highest_heavy_atom_Å": -2.9, "bonded_neighbours_Å": {"Mo141": "Cl146 2.35, Cl145 2.42, Cl142 2.44, Cl144 2.89, Mo85 2.61, Mo79 2.90, Mo88 3.15, Mo74 3.23"}, "bader_charges_e": {"Mo141": 1.06}, "moments_muB": {"cell": 2.08, "Mo141": 1.73}, "work_function_eV": 4.0, "dipole_e_Å": 0.71}]}], "not_searched": ["No further reaction was searched, since in the learned potential the precursor reacts freely with the face itself."], "note_on_the_rates": "The bound precursor hardly leaves at these temperatures, so its metal is taken up however slowly it then reacts.", "rates": {"celsius": [250, 400, 550], "gas_pressure_Pa": 10, "log10_collisions_with_a_site_per_second": [4.1, 4.1, 4.0], "the_whole_molecule": {"vibrations": "estimated", "entropy_of_adsorption_J_per_mol_K_at_400_C_and_1_bar": -195, "desorption": {"log10_prefactor_per_second_at_400_C": 18.1, "arrhenius_activation_energy_eV_at_400_C": {"r²SCAN+rVV10": 4.09, "rev-vdW-DF2": 3.21, "optB88-vdW": 3.48}, "log10_rate_constant_per_second": {"r²SCAN+rVV10": [-21.4, -12.6, -7.0], "rev-vdW-DF2": [-12.9, -6.0, -1.6], "optB88-vdW": [-15.5, -8.0, -3.2], "spread": [8.5, 6.6, 5.4]}}, "log10_share_of_sites_taken_if_it_did_not_react": {"r²SCAN+rVV10": [0.0, 0.0, 0.0], "rev-vdW-DF2": [0.0, 0.0, 0.0], "optB88-vdW": [0.0, 0.0, 0.0], "spread": [0.0, 0.0, 0.0]}}, "reactions": [{"equation": "MoCl₅ → MoCl₄* + Cl*, where the product has changes beyond this equation (1 more Cl parted from the Mo)", "note": "No barrier was found on the path to its product, so its rate is an upper limit.", "vibrations": "from the clean face and estimated", "log10_chance_that_a_colliding_molecule_reacts_before_it_leaves": {"r²SCAN+rVV10": [0.0, 0.0, 0.0], "rev-vdW-DF2": [0.0, 0.0, 0.0], "optB88-vdW": [0.0, 0.0, 0.0], "spread": [0.0, 0.0, 0.0]}, "log10_rate_per_site_per_second_if_it_were_the_only_reaction": {"r²SCAN+rVV10": [4.1, 4.1, 4.0], "rev-vdW-DF2": [4.1, 4.1, 4.0], "optB88-vdW": [4.1, 4.1, 4.0], "spread": [0.0, 0.0, 0.0]}}, {"equation": "MoCl₅ → its products* (Mo–Cl parted)", "note": "No barrier was found on the path to its product, so its rate is an upper limit.", "vibrations": "estimated", "log10_rate_per_site_per_second_if_it_were_the_only_reaction": {"r²SCAN+rVV10": [4.1, 4.1, 4.0], "rev-vdW-DF2": [4.1, 4.1, 4.0], "optB88-vdW": [4.1, 4.1, 4.0], "spread": [0.0, 0.0, 0.0]}}]}}, "on_the_layer_with_one_molecule_missing": {"the_layer_alone": {"room_above_the_roomiest_site_Å": 5.2, "work_function_eV": 3.57, "dipole_e_Å": 1.1}, "binding": {"doubts": ["Some of these results are doubtful; see the notes after them."], "value": {"quantity": "adsorption energy of the whole precursor, which is negative where it binds", "eV": {"r²SCAN+rVV10": -1.32, "optB88-vdW": -1.2, "rev-vdW-DF2": -1.0}, "agreement": "The slab's 3 methods with dispersion agree on the sign, and span 0.32 eV, or 24% of r²SCAN+rVV10's value."}, "held_by": "the charge that it has traded with the surface, with no bond or hydrogen bond, going by distances", "shortest_distances_Å": {"its Mo to an inhibitor's O": 2.58}, "height_of_its_Mo_above_the_undisturbed_layer's_highest_heavy_atom_Å": 1.0, "bader_charge_of_the_bound_molecule_e": -0.62, "notes_on_the_results": {"doubts": ["The bound precursor is partly or wholly an ion, with no bond to the face or the layer. Such ions repel, so this binding holds only for about one to a cell, and doesn't show that they would fill the sites. No hybrid checked that transfer of charge, which semilocal functionals tend to overstate."]}}, "reactions": [{"sort": "scission of its Mo–Cl bond", "equation": "MoCl₅ → MoCl₄* + Cl*, where the product has changes beyond this equation (3 more Cl parted from the Mo)", "outcome": "The learned potential found no barrier to the change of bonds, and DFT didn't test that.", "doubts": ["Some of these results are doubtful; see the notes after them."], "values": [{"quantity": "reaction energy with all the products on the surface, from the layer and the gas apart", "eV": {"r²SCAN+rVV10": -8.97, "optB88-vdW": -8.32, "rev-vdW-DF2": -8.39}, "agreement": "The slab's 3 methods with dispersion agree on the sign, and span 0.65 eV, or 7% of r²SCAN+rVV10's value."}], "states": [{"state": "the products on the surface", "energy_eV": -8.97, "lengths_Å": {"Mo115–Cl117": 4.85, "Mo115–Mo72": 2.7, "Cl117–Mo77": 2.59}, "height_of_its_Mo_above_the_undisturbed_layer's_highest_heavy_atom_Å": -3.5, "bonded_neighbours_Å": {"Mo72": "Cl120 2.62, 11 Mo at 2.70 to 3.22", "Mo77": "Cl117 2.59, 10 Mo at 2.66 to 3.16", "Mo115": "Cl119 2.33, Mo71 2.41, Mo68 2.47, Mo72 2.70, Mo88 2.74", "Cl117": "Mo76 2.53, Mo77 2.59, Mo81 2.61"}, "bader_charges_e": {"Mo72": 0.21, "Mo77": 0.11, "Mo115": 0.41, "Cl117": -0.66}, "work_function_eV": 4.11, "dipole_e_Å": 0.62}], "positions_Å": {"the products on the surface": "Mo68 4.20 11.29 12.56; Mo69 3.78 8.62 12.62; Mo71 1.87 13.43 12.60; Mo72 1.57 10.75 12.73; Mo73 1.07 8.03 12.61; Mo76 -0.77 12.95 12.61; Mo77 -1.20 10.23 12.62; Mo79 5.04 16.80 12.62; Mo81 -3.44 12.38 12.59; Mo84 2.31 16.13 12.61; Mo85 7.29 14.58 12.60; Mo86 6.84 11.88 12.62; Mo88 4.50 13.97 12.89; Mo115 2.96 12.31 14.44; Cl116 3.95 15.81 14.61; Cl117 -1.85 11.79 14.58; Cl118 6.40 13.43 14.60; Cl119 2.75 12.44 16.76; Cl120 2.09 9.01 14.62"}, "notes_on_the_results": {"doubts": ["Bonds that the equation doesn't show have changed in the products on the surface (Mo115–Cl116, Mo115–Cl118 and Mo115–Cl120 parted), and its energy includes that."]}}, {"sort": "the reaction of a pose as DFT relaxed it", "equation": "MoCl₅ → its products* (Mo–Cl parted)", "outcome": "A pose that the learned potential had reached from the gas, with springs keeping the precursor whole, reacted as DFT relaxed it. No barrier before that pose was searched for.", "doubts": ["Some of these results are doubtful; see the notes after them."], "values": [{"quantity": "reaction energy with all the products on the surface, from the layer and the gas apart", "eV": {"r²SCAN+rVV10": -8.11, "optB88-vdW": -7.44, "rev-vdW-DF2": -7.55}, "agreement": "The slab's 3 methods with dispersion agree on the sign, and span 0.67 eV, or 8% of r²SCAN+rVV10's value."}], "states": [{"state": "the products on the surface", "energy_eV": -8.11, "height_of_its_Mo_above_the_undisturbed_layer's_highest_heavy_atom_Å": -3.2, "bonded_neighbours_Å": {"Mo115": "H99 2.15, C93 2.36, Cl116 2.37, Cl117 2.54, Cl120 2.57, Mo78 2.42, Mo79 2.57, Mo83 2.92"}, "bader_charges_e": {"Mo115": 0.9}, "moments_muB": {"cell": 0.16, "Mo115": 0.19}, "work_function_eV": 3.93, "dipole_e_Å": 0.78}], "notes_on_the_results": {"doubts": ["The relaxation of the products on the surface stopped short, with a largest force of 0.13 eV/Å, so its energy is too high."]}}], "not_searched": ["No further reaction was searched, since in the learned potential the precursor reacts freely with the face itself."], "rates": {"celsius": [250, 400, 550], "gas_pressure_Pa": 10, "log10_collisions_with_a_site_per_second": [4.1, 4.1, 4.0], "the_whole_molecule": {"vibrations": "estimated", "entropy_of_adsorption_J_per_mol_K_at_400_C_and_1_bar": -172, "desorption": {"log10_prefactor_per_second_at_400_C": 16.8, "arrhenius_activation_energy_eV_at_400_C": {"r²SCAN+rVV10": 1.18, "rev-vdW-DF2": 0.85, "optB88-vdW": 1.06}, "log10_rate_constant_per_second": {"r²SCAN+rVV10": [5.5, 8.0, 9.6], "rev-vdW-DF2": [8.6, 10.5, 11.6], "optB88-vdW": [6.6, 8.9, 10.4], "spread": [3.1, 2.5, 2.0]}}, "log10_share_of_sites_taken_if_it_did_not_react": {"r²SCAN+rVV10": [-1.3, -3.9, -5.6], "rev-vdW-DF2": [-4.5, -6.4, -7.6], "optB88-vdW": [-2.5, -4.9, -6.3], "spread": [3.2, 2.5, 2.0]}}, "reactions": [{"equation": "MoCl₅ → MoCl₄* + Cl*, where the product has changes beyond this equation (3 more Cl parted from the Mo)", "note": "No barrier was found on the path to its product, so its rate is an upper limit.", "vibrations": "from the clean face and estimated", "log10_chance_that_a_colliding_molecule_reacts_before_it_leaves": {"r²SCAN+rVV10": [0.0, 0.0, 0.0], "rev-vdW-DF2": [0.0, 0.0, 0.0], "optB88-vdW": [0.0, 0.0, 0.0], "spread": [0.0, 0.0, 0.0]}, "log10_rate_per_site_per_second_if_it_were_the_only_reaction": {"r²SCAN+rVV10": [4.1, 4.1, 4.0], "rev-vdW-DF2": [4.1, 4.1, 4.0], "optB88-vdW": [4.1, 4.1, 4.0], "spread": [0.0, 0.0, 0.0]}}, {"equation": "MoCl₅ → its products* (Mo–Cl parted)", "note": "No barrier was found on the path to its product, so its rate is an upper limit.", "vibrations": "estimated", "log10_rate_per_site_per_second_if_it_were_the_only_reaction": {"r²SCAN+rVV10": [4.1, 4.1, 4.0], "rev-vdW-DF2": [4.1, 4.1, 4.0], "optB88-vdW": [4.1, 4.1, 4.0], "spread": [0.0, 0.0, 0.0]}}]}}, "run_times": ["annealing of the layer with the learned potential PET-MAD and D3(BJ), 2 runs (114 to 140 atoms): 214 to 290 s each on 16 vCPUs (Intel Xeon).", "search for the precursor's poses on the layer with the learned potential PET-MAD and D3(BJ), 2 runs (120 to 146 atoms): 612 to 948 s each on 16 vCPUs (AMD EPYC, Intel Xeon).", "search for the precursor's reaction in the layer with the learned potential PET-MAD and D3(BJ), 2 runs (120 to 146 atoms): 1,291 to 3,294 s each on 16 vCPUs (AMD EPYC).", "r²SCAN+rVV10 relaxation of a molecule in the DFT code, with the learned potential PET-MAD choosing the steps (6 atoms): 104 s on 8 vCPUs (AMD EPYC).", "r²SCAN+rVV10 single point of a molecule in the DFT code, with a search for lower electronic states (6 atoms): 59 s on 8 vCPUs (AMD EPYC).", "r²SCAN+rVV10 relaxation, with the learned potential PET-MAD choosing the steps, 10 runs (120 to 146 atoms): 551 to 5,218 s each on 32 vCPUs (AMD EPYC, Intel Xeon).", "anneals by molecular dynamics, and relaxations with a learned potential, and not DFT, 3 runs (120 to 146 atoms): 88 to 211 s each on one shared H100.", "r²SCAN+rVV10 single point, with a search for lower electronic states, 6 runs (120 to 146 atoms): 378 to 2,496 s each on 32 vCPUs (AMD EPYC, Intel Xeon).", "r²SCAN+rVV10 relaxation, with the learned potential PET-MAD choosing the steps, 2 runs (114 to 140 atoms): 164 to 188 s each on 16 vCPUs (AMD EPYC, Intel Xeon).", "r²SCAN+rVV10 single point, with a search for lower electronic states, 2 runs (114 to 140 atoms): 1,143 to 1,383 s each on 16 vCPUs (AMD EPYC).", "rev-vdW-DF2 single point, with a search for lower electronic states, 3 runs (114 to 140 atoms): 449 to 668 s each on 16 vCPUs (AMD EPYC).", "optB88-vdW single point, with a search for lower electronic states, 3 runs (114 to 140 atoms): 571 to 870 s each on 16 vCPUs (AMD EPYC, Intel Xeon).", "rev-vdW-DF2 single point of a molecule in the DFT code, with a search for lower electronic states (6 atoms): 35 s on 8 vCPUs (AMD EPYC).", "optB88-vdW single point of a molecule in the DFT code, with a search for lower electronic states (6 atoms): 36 s on 8 vCPUs (AMD EPYC).", "rev-vdW-DF2 single point, with a search for lower electronic states, 5 runs (120 to 146 atoms): 374 to 751 s each on 32 vCPUs (AMD EPYC, Intel Xeon).", "optB88-vdW single point, with a search for lower electronic states, 5 runs (120 to 146 atoms): 225 to 800 s each on 32 vCPUs (AMD EPYC, Intel Xeon)."]}